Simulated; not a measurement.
{"step": "SiH2I2* → SiH2I* + I*", "face": "Ti₅Si₃(0001)", "about": "Part of a network of reactions for the thermal atomic layer deposition of Ti5Si3 on itself. The slab was cut from the crystal at rev-vdW-DF2's lattice (a = 7.444, c = 5.105 Å), and is 7.7 Å thick, with its lowest 53% of atoms held and Si and Ti outermost. In rev-vdW-DF2 it had the lowest surface energy of 13 endings of 3 low-index faces that aren't polar, each in its smallest cell, at chemical potentials midway between those of the film's equilibria with its two neighbouring solids. It's a magnet in rev-vdW-DF2, with up to 0.3 μB on an atom, and the learned potentials that proposed its structures take no spin. In rev-vdW-DF2's tests of this slab with Cl, CO and an adatom, a finer k-mesh than the energies' moved an energy of adsorption by up to 0.005 eV (0.2%), and more held layers by 0.08 eV (3.8%), where the percentages are of those energies' mean size. The moments lie in the slab's held underside, and the calculated crystal has none. They vary by a few μB a cell with the method and the k-mesh, at little cost in energy. r²SCAN+rVV10 would make the clean slab a stronger magnet, and 10 meV an atom lower than without spin, but that state isn't used.", "method": "Plane-wave PAW DFT in our DFT code. rev-vdW-DF2 made the structures and vibrations, from starts that learned potentials proposed, and r²SCAN+rVV10, optB88-vdW and RPBE are single points on those structures. optB88-vdW is close kin to rev-vdW-DF2, so their agreement shows little, and RPBE has no dispersion, so it binds large fragments too weakly. A star marks what is adsorbed. Each fragment is alone in its cell on a clean face, where a film that grows is crowded and rough. Energies are electronic, with no zero-point energy unless they say so. The slab is Ti54Si36, with its lowest 48 atoms held, in a cell of 1.44 nm² by 25 Å, with a dipole correction. Its k-mesh is 2×2 shifted for structures and 3×3 shifted for energies, which are extrapolated from a Gaussian smearing of 0.2 eV. Each energy had a search for lower electronic states. rev-vdW-DF2's also tested for a magnet, and the other methods have spin only where it found one. Wavenumbers are with the slab held still, so by the reduced mass the stretch of a bond to one of its atoms is too low, by up to about half where that atom is much the lighter. Reactants and products are each at their lowest found, and apart, from runs that aren't among those timed here. For a metal complex that any cycle doses, a whole silane, H2, O2, O3 and N2O, that is only among the forms in which it lands from the gas. Free molecules and solids were relaxed in rev-vdW-DF2 too, in cells and meshes of their own, and each method has one cutoff for them and the slab. Atoms count as bonded within 1.22 times the sum of their covalent radii plus 0.1 Å, and hollows of different stacking aren't told apart.", "search": "The learned potential PET-MAD began 18 scans and 40 guesses with the bonds half made, and refined the lowest, which it also tried at 24 other places. Another learned potential climbed from 32 copies of the lowest tops. DFT tried 2 of the lowest paths, and a lower one may exist. Moves between sites and conformers are taken to be faster than the step. One calculator jumped between all these structures, which is the likely cause of any warning on its trajectory's energy.", "known_errors": ["Against 15 barriers of small molecules on Ru, Rh, Ir and NiAl, derived from measurements (three are those of functionals that match molecular beams, one of them RPBE), the mean absolute error was 0.41 eV (46% of the mean size) in rev-vdW-DF2, 0.50 (55%) in r²SCAN+rVV10, 0.35 (39%) in optB88-vdW and 0.16 (18%) in RPBE. On average rev-vdW-DF2 put the 7 from the gas 0.56 eV (77%) too low, the 5 splittings on the surface 0.29 eV (31%) too low and the 3 recombinations 0.28 eV (22%) too high. In rev-vdW-DF2, 29 differences between them of over 0.2 eV (0.87 on average) were 58% off, and 86% had the right sign. So rev-vdW-DF2 missed our pass mark (0.2 eV and 25%, with differences under 50% off and 85% right in sign). RPBE met it. Trends between faces are barely tested. No measured case had a halogen, a precursor or a large ligand, or was on Mo or a silicide.", "A random 162 steps were searched again on PET-MAD alone, about three times as hard and from another seed. In rev-vdW-DF2 its top was over 0.1 eV lower (about 14% of a typical barrier) in 24, and that much higher in 11. Only 10 of the lower ones were converged saddles that lead to the products, and those were at most 0.5 eV lower.", "As a test of the program alone, VASP made r²SCAN+rVV10 single points on the same structures for 1099 steps of smaller fragments without spin. Its barriers differed from our DFT code's by a mean 0.004 eV (0.6% of their mean size), and by at most 0.03."], "outcome": "The top is a saddle that was converged on DFT's forces, with a negative curvature along its mode. DFT relaxations from its two sides gave the structures before and after it. Those could stop at 0.05 eV/Å, so either may be a shelf and no true minimum.", "top_above_the_reactants_eV": {"rev-vdW-DF2": 0.31, "r²SCAN+rVV10": 0.32, "optB88-vdW": 0.3, "RPBE": 0.24, "range": "0.08 eV, 27% of their mean size (0.02 eV without RPBE)"}, "top_above_the_free_molecule_eV": {"rev-vdW-DF2": -2.86, "r²SCAN+rVV10": -2.89, "optB88-vdW": -2.82, "RPBE": -1.62, "range": "1.27 eV, 50% of their mean size (0.07 eV without RPBE)", "signs": "agree"}, "reaction_energy_eV": {"rev-vdW-DF2": -1.75, "r²SCAN+rVV10": -1.91, "optB88-vdW": -1.68, "RPBE": -1.59, "range": "0.32 eV, 18% of their mean size (0.23 eV without RPBE)", "signs": "agree"}, "rates": {"about": "By transition-state theory, at kT/h over the highest in free energy of the top and the two sides, with no tunnelling, diffusion or count of equivalent paths. Where two fragments meet, a constant is per site, and is to be multiplied by both coverages. The adsorbate's atoms vibrate harmonically on a rigid slab, with imaginary modes and those under 50 cm⁻¹ raised to that, which understates the entropy of what is loosely bound.", "°C": [200, 300, 400], "forward": {"rev-vdW-DF2_zero_point_change_to_the_top_eV": -0.01, "rev-vdW-DF2_prefactor_over_the_top_at_300_°C_per_s": "1.4e+12", "log10_rate_constant_per_s": {"rev-vdW-DF2": [9.0, 9.6, 10.0], "r²SCAN+rVV10": [8.9, 9.5, 9.9], "optB88-vdW": [9.1, 9.7, 10.1], "RPBE": [9.7, 10.2, 10.5], "range": [0.8, 0.7, 0.6], "range_without_RPBE": [0.2, 0.2, 0.2]}}, "backward": {"rev-vdW-DF2_zero_point_change_to_the_top_eV": 0.01, "rev-vdW-DF2_prefactor_over_the_top_at_300_°C_per_s": "5.2e+12", "log10_rate_constant_per_s": {"rev-vdW-DF2": [-9.3, -5.4, -2.7], "r²SCAN+rVV10": [-11.1, -6.9, -4.0], "optB88-vdW": [-8.4, -4.7, -2.1], "RPBE": [-6.9, -3.5, -1.1], "range": [4.2, 3.4, 2.9], "range_without_RPBE": [2.7, 2.2, 1.9]}}, "from_the_gas": {"about": "Of an ideal gas that is trapped at every collision, and then either leaves or takes this step, on 15 sites a nm².", "collisions_per_site_and_s_at_10_Pa": [4800.0, 4400.0, 4000.0], "log10_chance_per_collision": {"rev-vdW-DF2": [0.0, 0.0, 0.0], "r²SCAN+rVV10": [0.0, 0.0, 0.0], "optB88-vdW": [0.0, 0.0, 0.0], "RPBE": [0.0, 0.0, 0.0], "range": [0.0, 0.0, 0.0], "range_without_RPBE": [0.0, 0.0, 0.0]}}}, "in_rev-vdW-DF2": {"apart": {"SiH2I2*": "I to 1 Ti (×2); Si to 3 Ti; H to 1 Ti", "I*": "I to 3 Ti", "SiH2I*": "Si to 3 Ti; I to 1 Ti"}, "along_the_path": {"before": {"eV_against_the_top_on_the_structures_mesh": -0.31, "parting_I1–Si2_Å": 3.11, "bonded": "I to 1 Ti (×2); Si to 3 Ti; H to 1 Ti"}, "top": {"eV_against_the_top_on_the_structures_mesh": 0.0, "parting_I1–Si2_Å": 4.2, "bonded": "I to 1 Si; Si to 3 Ti; H to 1 Ti; I to 1 Ti"}, "after": {"eV_against_the_top_on_the_structures_mesh": -2.0, "parting_I1–Si2_Å": 7.31, "bonded": "I to 3 Ti; Si to 3 Ti; H to 1 Ti; I to 1 Ti"}}, "at_the_top": {"bonds_to_the_slab_Å": {"I1–Si(s)": [2.67], "Si2–Ti(s)": [2.53, 2.65, 2.74], "H3–Ti(s)": [1.98], "I5–Ti(s)": [2.84]}, "own_bonds_Å": {"Si2–H3": 1.58, "Si2–H4": 1.49, "Si2–I5": 2.68}, "bader_charge_e": -1.19, "bader_charges_e": {"I1": -0.43, "Si2": 0.95, "H3": -0.65, "H4": -0.61, "I5": -0.44}, "work_function_eV": {"clean": 4.54, "with_it": 4.76}, "d_band_centre_of_the_bonded_atoms_when_clean_eV": 0.95, "moment_of_the_cell_μB": {"clean": 2.07, "with_it": 1.83}, "largest_move_of_a_slab_atom_Å": 0.21, "wavenumbers_cm-1": "41i 18 39 54 96 96 193 205 265 463 575 658 1123 1689 2132", "structure_Å": "I1 0.00 0.00 2.52; Si2 -3.82 -1.54 1.75; H3 -5.29 -0.97 1.80; H4 -3.23 -0.95 2.98; I5 -4.03 -3.99 2.80; Si(s) 0.17 0.45 -0.10; Ti(s) -3.70 -3.65 0.00; Ti(s) -5.33 -0.88 -0.18; Ti(s) -2.07 -0.88 -0.13"}}, "doubts": ["Some of these results are doubtful; see the notes after them."], "notes_on_the_results": {"doubts": ["SiH2I2* has no spin in r²SCAN+rVV10, which would make the slab a stronger magnet. Its energy includes rev-vdW-DF2's change with spin less the clean slab's, of -0.01 eV.", "SiH2I2* had the program's warning on its electronic state: unconfirmed state.", "I* has no spin in r²SCAN+rVV10, which would make the slab a stronger magnet. Its energy includes rev-vdW-DF2's change with spin less the clean slab's, of -0.03 eV.", "I* had the program's warning on its electronic state: unconfirmed state.", "SiH2I* has no spin in r²SCAN+rVV10, which would make the slab a stronger magnet. Its energy includes rev-vdW-DF2's change with spin less the clean slab's, of -0.01 eV.", "SiH2I* had the program's warning on its electronic state: unconfirmed state.", "The top has no spin in r²SCAN+rVV10, which would make the slab a stronger magnet. Its energy includes rev-vdW-DF2's change with spin less the clean slab's, of -0.04 eV.", "The top had the program's warning on its electronic state: unconfirmed state.", "On PET-MAD the molecule broke as it landed in 80 of 112 tries, so it probably also has a faster way to split than this one."]}, "run_times": ["a search for a fragment's poses with the learned potential PET-MAD (95 atoms): 1,837 s on 16 vCPUs (Intel Xeon).", "a search for a step's saddles with the learned potential PET-MAD (95 atoms): 2,098 s on 16 vCPUs (AMD EPYC).", "rev-vdW-DF2 search for a saddle and its ends in our DFT code, with the learned potential PET-MAD choosing the steps (95 atoms): 2,019 s on 16 vCPUs (AMD EPYC).", "rev-vdW-DF2 relaxation of a slab in our DFT code (90 atoms): 360 s on 16 vCPUs (AMD EPYC).", "rev-vdW-DF2 single point on a slab in our DFT code, with a search for lower electronic states, 5 runs (90 to 95 atoms): 38 to 9,352 s each on 16 vCPUs (AMD EPYC, Intel Xeon).", "r²SCAN+rVV10 single point on a slab in our DFT code, with a search for lower electronic states, 2 runs (90 to 95 atoms): 324 to 334 s each on 16 vCPUs (Intel Xeon).", "optB88-vdW single point on a slab in our DFT code, with a search for lower electronic states, 2 runs (90 to 95 atoms): 889 to 2,054 s each on 16 vCPUs (AMD EPYC, Intel Xeon).", "RPBE single point on a slab in our DFT code, with a search for lower electronic states, 2 runs (90 to 95 atoms): 1,175 to 1,462 s each on 16 vCPUs (AMD EPYC, Intel Xeon).", "searches for saddles and their ends with a learned potential, and not DFT (95 atoms): 19 s on one shared H100.", "rev-vdW-DF2 force constants of an adsorbate by finite differences in our DFT code (95 atoms): 1,752 s on 16 vCPUs (Intel Xeon)."]}